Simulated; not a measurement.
{"formula": "Ba6Re2ON6", "space_group": "R-3", "property": "phonon spectrum", "method": {"name": "harmonic phonons by finite displacements in r²SCAN", "program": "The DFT code for the forces and phonopy 4.13 for the interpolation, with our own scripts for the force constants and sums", "known_error": "In our tests on crystals that r²SCAN makes metals without moments, the entropy at 298 K was typically 2% from the measured one and at worst 13% too low (13 crystals), the highest optical frequency at Γ, without any longitudinal shift, typically 4% and at worst 14% (14), and the zone's boundary wasn't tested."}, "notes": ["The force constants are from frozen waves at 4 distinct wavevectors, on a superlattice that is at least 14 Å across.", "The electrons are smeared by 0.15 eV, which weakens any anomaly that comes from the Fermi surface.", "The sums over the modes are given whether or not the crystal survives to each temperature, and leave out anharmonicity, thermal expansion and the electrons' part.", "The k-points can move a metal's low modes far: in our tests a denser mesh raised one by half in one metal, and made a large imaginary one real in another.", "An instability that the Fermi surface causes between the calculated wavevectors could be missed, as could a weak one to a uniform strain.", "The Debye temperature is that of a Debye spectrum with the same mean frequency, and can lie far from the usual one, which rests on the sound waves.", "The dispersion's lines are in the reciprocal axes of the conventional cell, and run from Γ up to the wave that doubles the primitive cell. A point with * is interpolated, which is least sure for the lowest branches, and can make a real mode imaginary.", "Wavevectors q are in the reciprocal axes of the conventional cell.", "The values leave out spin–orbit coupling."], "caution": "The crystal's structure or ground state is in some doubt; see the notes after the results.", "values": {"has_imaginary_modes": false, "highest_frequency_cm-1": 909, "optical_frequencies_at_gamma_cm-1": [55, 55, 56, 56, 68, 68, 72, 79, 82, 82, 88, 92, 94, 107, 107, 110, 121, 121, 134, 134, 138, 154, 154, 176, 190, 191, 191, 201, 201, 230, 234, 239, 276, 276, 298, 298, 725, 725, 743, 743, 815, 909], "frequencies_at_zone_boundary_cm-1": {"q = (1/2, 0, 1/2)": [41, 48, 50, 57, 60, 61, 64, 70, 76, 77, 83, 84, 87, 89, 90, 90, 101, 106, 119, 122, 122, 129, 130, 136, 162, 169, 176, 187, 192, 196, 213, 218, 221, 229, 246, 248, 282, 286, 293, 725, 730, 745, 749, 845, 846], "q = (0, 0, 3/2)": [44, 44, 46, 46, 66, 68, 68, 72, 72, 74, 87, 88, 88, 89, 94, 96, 96, 100, 106, 121, 121, 123, 123, 131, 161, 161, 165, 165, 185, 189, 213, 222, 222, 239, 241, 257, 257, 283, 283, 736, 736, 737, 737, 837, 846], "q = (0, 1/2, 1)": [54, 54, 56, 56, 63, 68, 69, 72, 72, 78, 80, 84, 86, 91, 94, 95, 105, 107, 113, 118, 124, 126, 127, 137, 153, 170, 172, 184, 190, 193, 211, 219, 225, 235, 241, 258, 271, 280, 287, 706, 731, 757, 773, 816, 842]}, "dispersion_cm-1": {"(ζ, 0, 0)": {"ζ = 0": [0, 0, 0, 55, 55, 56, 56, 68, 68, 72, 79, 82, 82, 88, 92, 94, 107, 107, 110, 121, 121, 134, 134, 138, 154, 154, 176, 191, 191, 191, 201, 201, 230, 234, 239, 276, 276, 298, 298, 725, 725, 743, 743, 815, 909], "ζ = 3/4*": [43, 47, 53, 57, 60, 63, 66, 70, 75, 77, 80, 84, 85, 87, 91, 96, 100, 108, 109, 120, 123, 127, 128, 136, 156, 161, 172, 179, 188, 194, 215, 218, 223, 232, 238, 263, 269, 283, 288, 719, 734, 738, 759, 823, 859], "ζ = 3/2": [54, 54, 56, 56, 63, 68, 69, 72, 72, 78, 80, 84, 86, 91, 94, 95, 105, 107, 113, 118, 124, 126, 127, 137, 153, 170, 172, 184, 190, 193, 211, 219, 225, 235, 241, 258, 271, 280, 287, 706, 731, 757, 773, 816, 842]}, "(ζ, ζ, 0)": {"ζ = 0": [0, 0, 0, 55, 55, 56, 56, 68, 68, 72, 79, 82, 82, 88, 92, 94, 107, 107, 110, 121, 121, 134, 134, 138, 154, 154, 176, 191, 191, 191, 201, 201, 230, 234, 239, 276, 276, 298, 298, 725, 725, 743, 743, 815, 909], "ζ = 1/3*": [47, 56, 57, 59, 60, 66, 68, 70, 73, 77, 82, 82, 85, 87, 92, 97, 102, 109, 115, 119, 124, 127, 129, 136, 161, 171, 173, 188, 191, 194, 211, 217, 224, 231, 245, 260, 274, 278, 290, 717, 726, 758, 761, 831, 838], "ζ = 1/2": [54, 54, 56, 56, 63, 68, 69, 72, 72, 78, 80, 84, 86, 91, 94, 95, 105, 107, 113, 118, 124, 126, 127, 137, 153, 170, 172, 184, 190, 193, 211, 219, 225, 235, 241, 258, 271, 280, 287, 706, 731, 757, 773, 816, 842]}, "(0, 0, ζ)": {"ζ = 0": [0, 0, 0, 55, 55, 56, 56, 68, 68, 72, 79, 82, 82, 88, 92, 94, 107, 107, 110, 121, 121, 134, 134, 138, 154, 154, 176, 191, 191, 191, 201, 201, 230, 234, 239, 276, 276, 298, 298, 725, 725, 743, 743, 815, 909], "ζ = 3/4*": [30, 30, 46, 50, 50, 62, 62, 74, 75, 75, 76, 76, 84, 87, 92, 101, 105, 105, 107, 121, 121, 129, 129, 134, 152, 152, 179, 179, 179, 192, 213, 213, 221, 236, 239, 270, 270, 291, 291, 723, 723, 746, 746, 817, 886], "ζ = 3/2": [44, 44, 46, 46, 66, 68, 68, 72, 72, 74, 87, 88, 88, 89, 94, 96, 96, 100, 106, 121, 121, 123, 123, 131, 161, 161, 165, 165, 185, 189, 213, 222, 222, 239, 241, 257, 257, 283, 283, 736, 736, 737, 737, 837, 846]}}, "density_of_states": {"bin_width_cm-1": 50, "percent_of_modes": [4, 32, 17, 13, 11, 9, 0, 0, 0, 0, 0, 0, 0, 0, 6, 3, 3, 1, 0]}, "mean_frequency_cm-1": 223, "mean_frequency_by_element_cm-1": {"Ba": 87, "Re": 144, "O": 237, "N": 382}, "debye_temperature_of_the_mean_frequency_K": 427, "widest_gap_cm-1": 408, "branch_groups": [{"branches": 24, "range_cm-1": [0, 138], "kinetic_energy_percent": {"Ba": 74, "Re": 21}}, {"branches": 15, "range_cm-1": [151, 298], "kinetic_energy_percent": {"N": 75, "O": 19}}, {"branches": 4, "range_cm-1": [706, 773], "kinetic_energy_percent": {"N": 90}}, {"branches": 2, "range_cm-1": [815, 909], "kinetic_energy_percent": {"N": 100}}], "zero_point_energy_meV_per_atom": 41.4, "vibrational_free_energy_meV_per_atom": {"50 K": 41, "100 K": 36, "200 K": 15, "298 K": -16, "600 K": -152, "1000 K": -389}, "vibrational_entropy_J_per_K_mol_atoms": {"50 K": 5.1, "100 K": 13.7, "200 K": 26.1, "298 K": 34.5, "600 K": 50.5, "1000 K": 62.9}, "isochoric_heat_capacity_J_per_K_mol_atoms": {"50 K": 8.9, "100 K": 15.5, "200 K": 20.0, "298 K": 21.8, "600 K": 23.9, "1000 K": 24.5}, "isochoric_specific_heat_at_298_K_J_per_g_K": 0.252, "mean_on_site_force_constant_N_per_m": {"Ba": 70, "Re": 511, "O": 56, "N": 180}, "rms_displacement_along_one_axis_at_298_K_Å": {"Ba": 0.104, "Re": 0.081, "O": 0.113, "N": 0.121}, "rms_displacement_along_one_axis_at_0_K_Å": {"Ba": 0.04, "Re": 0.032, "O": 0.069, "N": 0.071}, "rms_displacement_by_axis_at_298_K_Å": {"Ba": {"c": 0.11, "perpendicular to c": 0.101}, "Re": {"c": 0.088, "perpendicular to c": 0.077}, "O": {"c": 0.117, "perpendicular to c": 0.111}, "N": {"c": 0.143, "perpendicular to c": 0.107}}}, "structure": {"cell": {"a": 8.131, "c": 17.414}, "sites": [["Ba", "18f", 0.0152, 0.4311, 0.7483], ["Re", "6c", 0, 0, 0.2502], ["O", "3a", 0, 0, 0], ["N", "18f", 0.0058, 0.2253, 0.2486]], "relaxed_in": "r²SCAN", "starting_structure": "a calculated one from the Materials Project"}, "ground_state": {"method": "r²SCAN", "program": "dft", "energy_above_hull_meV_per_atom": 2, "magnetic_order": "none", "kind_of_order_is_decided_in_this_method": false}, "notes_on_the_results": {"notes": ["The zone's boundary is listed only where a wave doubles the cell. The softest mode there has 75% of its kinetic energy on Ba and 19% on Re, and moves the atoms mostly along c.", "The remaining notes are on the crystal's structure and ground state.", "No moments are counted, by the atomic spheres and the net moment, but the run that gives the ground state's energy is spin-polarised, which the real crystal may not be. Its spin density's absolute value adds up to 0.08 μB per atom. Other results here may be for a state without spin. A rougher run with a net moment of 2 μB held in the primitive cell lay 9.1 meV per atom lower, so a state with moments probably lies lower.", "The ground state's Fermi level lies about 0.3 eV above a gap of about 2.3 eV, with 2 electrons between them for every 15 atoms."]}, "run_times": {"this_property": ["r²SCAN single point, 73 runs (spin-polarised): from 22 s (15 atoms, 6×6×6 k-mesh) to 7.2 min (30 atoms, 108 k-points) on 16 vCPUs, summing to 4.2 h.", "phonopy, phonon spectrum and thermal properties from given force constants (15 atoms): 2 s on 4 vCPUs (AMD EPYC).", "phonopy, phonon density of states from given force constants (15 atoms): 2 s on 4 vCPUs (AMD EPYC).", "phonopy, phonon dispersion from given force constants (15 atoms): 2 s on 4 vCPUs (AMD EPYC).", "Together these used 68 vCPU-hours."]}}